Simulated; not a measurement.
{"material": "A free film of polar orthorhombic (Pca2₁) HfO2 with (111) faces, 5 layers of cations thick, at its crystal's own lattice, bare", "series": ["A free film of HfO2 with faces that come from the fluorite cube's {111}, 5 layers of cations thick, at its crystal's own lattice, bare. What changes is the phase and its face.", "A free film of HfO2, about 1.5 nm thick, at its crystal's own lattice, bare. What changes is the phase and its face.", "A free film of a compound in the phase polar orthorhombic (Pca2₁) with (111) faces, 5 layers of cations thick, at its crystal's own lattice, bare. What changes is the compound.", "A free film of polar orthorhombic (Pca2₁) HfO2 with (111) faces, at its crystal's own lattice, bare. What changes is the thickness.", "A free film of polar orthorhombic (Pca2₁) HfO2 with (111) faces, 5 layers of cations thick, bare. What changes is the strain.", "A free film of polar orthorhombic (Pca2₁) HfO2 with (111) faces, 5 layers of cations thick, at its crystal's own lattice. What changes is what cancels the polarisation's bound charge.", "A free film of polar orthorhombic (Pca2₁) HfO2 with (111) faces, 5 layers of cations thick, at its crystal's own lattice, with both faces ended alike. What changes is the ending."], "method": "Plane-wave PAW DFT in VASP 6.6.1, with static nuclei and a 600 eV cutoff, on a neutral periodic film of Hf20O40 with 14 Å of vacuum and a dipole correction. It was cut from the crystal's r²SCAN+rVV10 structure (indexed on a cell of 5.225, 5.015 and 5.038 Å at 90.0°, 90.0° and 90.0°), with a face of 7.108 × 7.242 Å at 60.8°. Energies are on a 1×2 k-mesh that is shifted off Γ. Levels are on a 2×2 one with Γ, which can miss a band's edge, and so are HSE06's energies, as differences from r²SCAN+rVV10's. One-shot HSE06 is HSE06's energy and levels on r²SCAN+rVV10's orbitals, without self-consistency. There is no vibrational energy, substrate or electrode. The learned potential PET-MAD, with an electrostatic term of ours, relaxed 573 arrangements of a face on 1 cut between the layers of cations, with the inside held, and then 22 whole films. It also relaxed 2 starts made from the forms that like films take at another thickness or strain, in a smaller cell or in a like compound. With steps from PET-MAD, r²SCAN+rVV10 relaxed 3 structures, and this is the lowest that keeps the phase. The others ended +0.03 and +0.29 eV from it. No larger cell was searched, and no other phase unless this film or a like one fell into it. Every atom was free, with no symmetry. The other functionals' values are single points on that structure and on its crystal's. By our own marks, a film keeps its phase if at most a twentieth of its middle layers' bonds break, as few are new, and as vectors they lie within 0.35 Å of the crystal's on average. A bond that moves by over 1.2 Å counts as broken.", "known_errors": ["r²SCAN+rVV10's bare surface energies, as means over Wulff shapes, against 17 measured on oxides, nearly all by calorimetry on powders: 28% off on average (our mark is 25%), and 7 are too large in size; the changes between them are 79% off (mark 50%), and 37 of 49 go the right way. This missed our marks. The measurements disagree too: monoclinic ZrO2 has 3.45 J/m² by its heat of solution (Radha et al., 2009), and 1.93 by that of adsorbing water (Drazin and Castro, 2015).", "r²SCAN+rVV10's shifts of the outer atoms, against 18 from diffraction on TiO2, Al2O3, MgO and ZnO: 64% off on average (our mark is 40%), and 12 are too large in size; 16 of 18 have the right sign. This missed our marks.", "The crystals' ionisation energies in HSE06, one-shot or self-consistent, against 9 from photoemission on oxides and GaN: 7% off on average (our mark is 10%), and 3 are too large in size; the changes between them are 71% off (mark 50%), and 24 of 27 go the right way. This missed our marks.", "A search with twice the effort, from another seed, found a lower form, by over 0.02 J/m², in 0 of 40 bare films that keep their phase. The largest gain was 0.00 J/m², or 0% of their mean surface energy.", "The records give the forms so found, but a film with no such start may have missed as much.", "In PBEsol, Quantum ESPRESSO's energies for each area differ from VASP's by 1.1% on average, in 82 of our bare films.", "On average over the 348 of our bare HfO2 films that had both, one-shot HSE06 differs from self-consistent HSE06 by 0.3% in the energy for each area, +0.05 eV (+0.6%) in the ionisation energy and +0.13 eV (+2.5%) in the gap.", "Another code, our DFT code, with its own PAW files, puts the polar, antipolar and tetragonal crystals' r²SCAN+rVV10 energies over the monoclinic's within 2.1 meV per cation of VASP's, and within 3.5%."], "doubts": ["Some of these results are doubtful; see the notes after them."], "thickness_at_the_crystal's_density_nm": 1.47, "r²SCAN+rVV10_phase": "Of the 53 bonds that its middle has as cut, it has broken 0, and it has made 0 new. As vectors they lie 0.11 Å from the crystal's. The coordination there is 6.6. So it keeps its phase.", "energies": {"about": "The film's energy over that of its crystal, for the area of its two faces, so it's their mean.", "excess_energy_J_per_m2": {"r²SCAN+rVV10": 1.763, "r²SCAN": 1.502, "PBEsol": 1.422, "LDA": 1.669, "one-shot HSE06": 1.357, "spread_as_percent_of_the_main_value": 23}, "the_compound's_usual_phase": "monoclinic (P2₁/c)", "the_film's_energy_over_that_phase's_crystal_meV_per_cation": {"r²SCAN+rVV10": 539.1, "r²SCAN": 482.7, "PBEsol": 458.7, "LDA": 516.4, "one-shot HSE06": 452.2}, "its_own_crystal's_part_of_that_meV_per_cation": {"r²SCAN+rVV10": 44.8, "r²SCAN": 61.7, "PBEsol": 60.0, "LDA": 48.6, "one-shot HSE06": 71.9}}, "r²SCAN+rVV10_stress": {"about": "The film's stress beyond its crystal's, as the mean of its two faces. It's positive where a face would shrink, and x is along the cell's first axis.", "excess_stress_N_per_m": {"xx": 3.13, "yy": 3.07, "xy": 0.13}}, "r²SCAN+rVV10_polarisation": {"the_crystal's_bound_charge_by_formal_charges": "0.91 e on each face of the cell (33 μC/cm²), positive on the bottom", "cations'_mean_shift_against_the_anions_along_x_y_and_the_normal_A": {"in_the_crystal": [0.204, -0.114, -0.168], "in_the_film's_middle": [0.199, -0.097, -0.06]}, "about_that_shift": "The film's is the crystal's, plus the mean change in each middle cation's offset from the centre of the 8 anions that are its nearest in the unstrained crystal. ", "that_shift_in_the_middle_along_the_crystal's_as_percent_of_it": 75}, "levels_eV": {"the_top's_vacuum_over_the_bottom's": {"r²SCAN+rVV10": 2.23, "r²SCAN": 2.24, "PBEsol": 2.02, "LDA": 2.02}, "about_the_edges": "Against the vacuum beside each face. The film's own edges are its last filled and first empty levels, wherever in the film they lie. The crystal's edges are those of the bulk, placed by the mean potential at the middle layers' cations, so they leave out surface states and confinement.", "the_film's_own_edges": {"r²SCAN+rVV10": {"top": {"ionisation_energy": 7.25, "electron_affinity": 4.43}, "bottom": {"ionisation_energy": 5.02, "electron_affinity": 2.2}, "gap": 2.82}, "one-shot HSE06": {"top": {"ionisation_energy": 7.99, "electron_affinity": 4.0}, "bottom": {"ionisation_energy": 5.76, "electron_affinity": 1.77}, "gap": 3.99}}, "the_crystal's_edges": {"r²SCAN+rVV10": {"top": {"ionisation_energy": 8.51, "electron_affinity": 3.54}, "bottom": {"ionisation_energy": 6.28, "electron_affinity": 1.31}, "gap": 4.98}, "one-shot HSE06": {"top": {"ionisation_energy": 9.27, "electron_affinity": 3.04}, "bottom": {"ionisation_energy": 7.04, "electron_affinity": 0.81}, "gap": 6.23}}}, "r²SCAN+rVV10_structure": {"about": "Coordinations are Hoppe's effective ones, with their weighted bond lengths. An anion's charge is Bader's, with its hydrogens'. A face's anions are those down to 1.2 Å under its outer layer of cations.", "space_group_within_0.05_A": "P1", "its_cut_leaves_two_like_faces": false, "the_crystal": {"coordination": 6.8, "bond_A": 2.131, "bader_charge_e": 2.67, "anions": ["4 O on 3 cations at 2.10 Å, -1.32 e", "4 O on 4 cations at 2.17 Å, -1.34 e"]}, "layers_of_cations_from_the_top": {"coordination": [5.7, 6.7, 6.6, 6.7, 5.6], "bond_A": [2.106, 2.124, 2.123, 2.121, 2.104], "bader_charge_e": [2.64, 2.67, 2.66, 2.66, 2.63]}, "spacings_between_them_A": [2.942, 2.955, 2.956, 2.943], "their_changes_from_the_crystal's_percent": [0.1, 0.6, 0.6, 0.2], "each_face's_anions_and_any_foreign_ones_inside": {"top": ["2 O on 2 cations at 1.98 Å, -1.25 e", "4 O on 3 cations at 2.13 Å, -1.33 e", "2 O on 4 cations at 2.19 Å, -1.33 e"], "bottom": ["2 O on 2 cations at 2.04 Å, -1.31 e", "4 O on 3 cations at 2.14 Å, -1.34 e", "2 O on 4 cations at 2.17 Å, -1.34 e"]}, "cell_A": [[7.108, 0.0, 0.0], [3.538, 6.319, 0.0], [0.0, 0.0, 27.9]], "fractional_positions": {"O": "0.2555 0.2660 0.7492; 0.7450 0.9492 0.7405; 0.3118 0.8529 0.7342; 0.7935 0.3272 0.7326; 0.1418 0.6415 0.7095; 0.6707 0.6734 0.6865; 0.1216 0.1718 0.6731; 0.5181 0.2625 0.6731; 0.9306 0.9462 0.6444; 0.4031 0.6366 0.6338; 0.9918 0.5324 0.6294; 0.4696 0.9906 0.6259; 0.8041 0.3312 0.6026; 0.3323 0.3541 0.5799; 0.7913 0.8579 0.5700; 0.1787 0.9436 0.5669; 0.5889 0.6334 0.5385; 0.0614 0.3242 0.5268; 0.6496 0.2196 0.5228; 0.1324 0.6720 0.5207; 0.4647 0.0154 0.4978; 0.9932 0.0347 0.4747; 0.4469 0.5433 0.4633; 0.8381 0.6327 0.4606; 0.2492 0.3165 0.4320; 0.7185 0.0114 0.4220; 0.3118 0.9032 0.4173; 0.7916 0.3589 0.4151; 0.1244 0.7014 0.3915; 0.6538 0.7193 0.3681; 0.1053 0.2244 0.3574; 0.4978 0.3157 0.3542; 0.8986 0.0122 0.3281; 0.3837 0.6881 0.3147; 0.9746 0.5790 0.3137; 0.4496 0.0391 0.3108; 0.7698 0.3979 0.2735; 0.3055 0.3854 0.2578; 0.7676 0.9007 0.2543; 0.1434 0.9997 0.2508", "Hf": "0.9842 0.9842 0.7143; 0.4639 0.0250 0.7099; 0.9990 0.4501 0.7095; 0.4747 0.5415 0.7058; 0.6653 0.6711 0.6102; 0.6491 0.1597 0.6074; 0.1452 0.2085 0.6016; 0.1302 0.6995 0.5987; 0.3255 0.3516 0.5031; 0.3130 0.8411 0.5004; 0.8031 0.8957 0.4971; 0.7888 0.3881 0.4935; 0.9834 0.0376 0.3983; 0.9751 0.5240 0.3942; 0.4610 0.5799 0.3903; 0.4506 0.0708 0.3875; 0.6551 0.7189 0.2941; 0.6130 0.2130 0.2865; 0.1250 0.2522 0.2849; 0.0952 0.7784 0.2828"}}, "notes_on_the_results": {"doubts": ["By formal charges, the crystal's polarisation and any moved ions leave over 11 μC/cm² on each face. So its energy and stress include those of the field and the changed polarisation throughout it, and aren't its faces' own."]}, "run_times": ["a crystal's r²SCAN+rVV10 relaxation in VASP, with steps from PET-MAD (12 atoms): 430 s on 8 vCPUs (AMD EPYC).", "a search of the faces with the learned potential PET-MAD, 2 runs (60 atoms): 342 to 539 s each on 16 vCPUs (AMD EPYC, Intel Xeon).", "a film's r²SCAN+rVV10 relaxation in VASP, with steps from PET-MAD, 3 runs (60 atoms): 754 to 815 s each on 16 vCPUs (AMD EPYC).", "relaxations with the learned potential PET-MAD (60 atoms): 81 s on 8 vCPUs (Intel Xeon).", "a film's single points in VASP, in r²SCAN+rVV10, r²SCAN, PBEsol and the LDA, with Bader's charges by critic2 (60 atoms): 958 s on 16 vCPUs (Intel Xeon).", "a film's one-shot HSE06 single point in VASP, after one in r²SCAN+rVV10 (60 atoms): 1,053 s on 16 vCPUs (AMD EPYC).", "a crystal's single points in VASP, in r²SCAN+rVV10, r²SCAN, PBEsol and the LDA, with Bader's charges by critic2, 2 runs (12 atoms): 207 to 257 s each on 8 vCPUs (AMD EPYC).", "a crystal's one-shot HSE06 single point in VASP, after one in r²SCAN+rVV10, 3 runs (12 atoms): 124 to 188 s each on 8 vCPUs (AMD EPYC).", "a crystal's r²SCAN+rVV10 relaxation in VASP, with steps from PET-MAD (12 atoms): 473 s on 16 vCPUs (AMD EPYC).", "a crystal's single points in VASP, in r²SCAN+rVV10, r²SCAN, PBEsol and the LDA, with Bader's charges by critic2 (12 atoms): 176 s on 16 vCPUs (AMD EPYC)."]}